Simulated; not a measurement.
{"formula": "BaFeSi4O10", "space_group": "P4/ncc", "property": "relaxed structure and ground state", "method": {"name": "rVV10", "program": "VASP 6.6.1", "in_general": "The crystal is relaxed with density functional theory in VASP, a plane-wave PAW code, using rVV10, a nonlocal van der Waals functional, with spin. DFT starts from a learned potential's guess (PET-MAD or PET-OMat) where that lies near the starting structure, and from the starting structure too where the guess goes far. A few collinear magnetic orders are tried wherever a moment survives, and the relaxation keeps the starting symmetry unless such an order lowers it. All this is at 0 K, for perfectly ordered crystals, without zero-point energy, spin–orbit coupling or a Hubbard U. VASP gives the energies, forces and stresses, and our own optimiser moves the atoms and the cell, with the stress corrected for the finite cutoff.", "caveats": ["This functional's exchange is a GGA's, which makes a magnetic insulator's gap far too narrow, or closes it. In our test rev-vdW-DF2 gave NiCl₂ 1.0 eV, where HSE06 gave 4.2."]}, "notes": ["This functional's exchange is a GGA's, which makes a magnetic insulator's gap far too narrow, or closes it. In our test rev-vdW-DF2 gave NiCl₂ 1.0 eV, where HSE06 gave 4.2."], "values": {"volume_Å3_per_atom": 14.64, "density_g_per_cm3": 3.3, "formation_energy_eV_per_atom": -2.717, "band_gap_eV": 1.3, "least_direct_gap_eV": 1.32, "magnetic_order": "antiferromagnetic", "net_spin_moment_μB_per_formula_unit": 0.0, "largest_atomic_spin_moment_μB": 3.3}, "structure": {"origin_choice": 2, "cell": {"a": 7.59, "c": 16.264}, "sites": [["Ba", "4b", 0.75, 0.25, 0], ["Fe", "4c", 0.25, 0.25, 0.0907], ["Si", "16g", 0.0168, 0.0658, 0.3461], ["O", "8f", 0.5294, 0.4706, 0.25], ["O", "16g", 0.0011, 0.2203, 0.8643], ["O", "16g", 0.0246, 0.1152, 0.0893]], "relaxed_in": "rVV10", "starting_structure": "a measured one from the Crystallography Open Database", "before_relaxation": {"space_group": "P4/ncc", "origin_choice": 2, "cell": {"a": 7.516, "c": 16.077}, "sites": [["Ba", "4b", 0.75, 0.25, 0], ["Fe", "4c", 0.25, 0.25, 0.092], ["Si", "16g", 0.0191, 0.0646, 0.3452], ["O", "8f", 0.5258, 0.4742, 0.25], ["O", "16g", 0.0025, 0.2223, 0.8623], ["O", "16g", 0.0254, 0.1085, 0.09]]}}, "measured": ["Measured at an unlisted temperature: a = 7.516 Å and c = 16.077 Å (Hazen and Burnham, American Mineralogist 59, 1166, 1974; COD 9000418). The relaxed volume is 3.2% larger. In the measured cell, the relaxed fractional coordinates put every atom within 0.06 Å of its measured place."], "notes_on_the_results": {"notes": ["Relaxed BaFeSi₄O₁₀: space group P4/ncc, 64 atoms in the primitive cell, 14.64 Å³ per atom, 3.30 g/cm³", "Neighbours: Ba has 8 O (4 at 2.74 and 4 at 2.92 Å) [4 more O at 3.57 Å]. Fe has 4 O at 1.99 Å [FeO₄ square]. Si has 4 O at 1.61 to 1.66 Å [SiO₄ tetrahedron, angles 105 to 115°]. O1 has 2 Si at 1.62 Å (176° apart). O2 has 2 Si at 1.65 and 1.66 Å (150° apart) and 1 Ba at 2.92 Å. O3 has 1 Si at 1.61 Å, 1 Fe at 1.99 Å (Si–O–Fe 133°) and 1 Ba at 2.74 Å. The shortest Si–Si distance is 3.19 Å, Fe–Si 3.30 Å and Ba–Si 3.51 Å.", "Formation energy: −2.717 eV per atom, from bcc Ba (space group Im-3m), ferromagnetic bcc Fe (space group Im-3m), Si (space group Fd-3m) and O₂ molecules.", "Magnetism: undecided, since the lowest states are too close to rank with confidence. One has a net moment of 4.0 μB per formula unit, and the results here are for another, which is antiferromagnetic, with no net moment. Spins are parallel out to 6.12 Å, and opposed in all of the Fe–Fe pairs at 7.46 Å and in none at 7.59 Å. The spins form (001) layers 3.0 to 5.2 Å apart, two up and two down. The moments within atomic spheres, whose radii are about 0.4 of each atom's shortest bond and so grow with it, are Fe ±3.30, O3 ±0.06 μB. With these spins parallel, the net moment is 4.00 μB per formula unit, which counts the spin outside the spheres too. A doubled cell would be over our limit of 80 atoms, so spins that are one cell apart were parallel in every start.", "This is the lowest state found from five collinear starts. On the structure relaxed from parallel spins, rougher runs with fewer k-points give the states these energies in meV per Fe, by the share of Fe–Fe pairs that are opposed: this order (none at 6.12 Å and all at 7.46 Å), −0.2; parallel, 0; all at 6.12 Å and all at 7.46 Å, +0.1; all at 6.12 Å and none at 7.46 Å, +0.2. With the full k-points, and relaxed only where that promised a gain, this state lies 0.2 meV per Fe below parallel spins. Relaxing this order promised next to no gain, so its structure is the one to which the parallel start relaxed. The list leaves out the state without moments, which lies at +1736.", "Band gap (rVV10): 1.30 eV, indirect, from Γ to X. The least direct gap is 1.32 eV, at Γ."]}, "run_times": {"this_calculation": ["The learned potential PET-OMat, first guess at the structure, which DFT may not use (64 atoms): 10 s on 4 vCPUs (AMD EPYC).", "VASP, rVV10 single point, 8 runs (64 atoms): from 4.3 min (8 k-points, light settings) to 35 min (32 k-points, spin-polarised) on 32 vCPUs, summing to 1.8 h.", "The learned potential PET-OMat, finite-difference Hessian to precondition DFT's relaxation (64 atoms): 24 s on 4 vCPUs (AMD EPYC).", "VASP, rVV10 relaxation (64 atoms, 8 k-points, spin-polarised, 4 steps): 23 min on 32 vCPUs (AMD EPYC).", "VASP, rVV10 single point with band energies (64 atoms, 32 k-points, bands at 34 k-points, spin-polarised): 89 min on 32 vCPUs (AMD EPYC).", "Together these used 116 vCPU-hours."]}}